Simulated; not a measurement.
{"property": "core-level binding energies and their shifts (XPS)", "surface": "bare Cu(111)", "species": "BBr3 (boron tribromide), after a reaction on the surface. It is split into BBr2 (bonded to the surface's Cu) and Br (bonded to the surface's Cu). Within the adsorbate 1 B–Br bond opened.", "structure_from": "r²SCAN+rVV10 in our DFT code relaxed it, after a search with a learned potential. That search was for the whole adsorbate and met this product on the way, so other products may lie lower, and the barrier to it wasn't calculated. In that functional it lies at -1.87 eV from the clean slab and the free adsorbate.", "series": ["Core levels of the products of the adsorption of compounds of B on bare Cu(111), changing the ligands", "Core levels of the products of the adsorption of the compounds MBr3 on bare Cu(111), changing the central atom M", "Core levels of the products of the adsorption of BBr3 on the metals, nitrides and oxides that meet in selective deposition, changing the surface"], "slab": "The slab was cut from the bulk crystal, with 4 atomic layers. The lowest 2 are held at the bulk's places. Here its cell has 64 Cu, B and 3 Br in all, on 0.88 nm², which makes 1.14 of the added species per nm².", "definition": "A binding energy is the energy that takes one electron out of that atom's core shell, with the other electrons relaxed and the nuclei held, as in the main line of an X-ray photoelectron spectrum (XPS). It counts from the Fermi level. For a shift from a gas, the clean face's work function is added. A shift is this line less the other, so that a positive one is a higher binding energy. Its initial-state part is the change in the depth of the shell's Kohn–Sham level without a hole, and its final-state part is the rest, which is negative where the hole is better screened. Satellites, multiplets and vibrations are left out.", "method": "Plane-wave PAW DFT in VASP 6.6.1, in r²SCAN, RPBE and PBEsol, all on that one structure, with a cutoff of 450 eV, real-space projectors, Gaussian smearing of 0.15 eV, a shifted 4×4 mesh, and the Coulomb kernel cut off across the vacuum. The PAW files are Cu, B and Br_GW. Each energy is the difference of two self-consistent total energies, with and without the hole (ΔSCF). The hole is spherical and has no spin, and the rest of the core is frozen. The runs have no spin. The electron goes to the Fermi level. Our own classical correction, for a charge and its mirror image with the calculated dipole, takes out the repulsion of the hole's periodic images. Charges are Bader's, from critic2, and count the hole's own. They're only a rough guide to a shift, since a hole makes its atom's basin swell, and the border between two atoms of one element moves easily. So a species' gain of Bader electrons overstates what the hole draws from the slab, most of all where its atom is bonded to the surface. A bond here is a distance within about 0.4 Å of the sum of two covalent radii.", "scale": "The calculation gives only differences, so each functional is made to match one measured line of each element, which no shift depends on: B 1s at 199.98 eV in BCl3 gas (as given by Beach, 1985); Br 3d5/2 at 77.36 eV in HBr gas (as given by Beach, 1985); Cu 2p3/2 at 932.7 eV from the Fermi level in copper (as given by the X-Ray Data Booklet).", "known_errors": "Our lab check was on faces of metals, clean and with atoms or small molecules. r²SCAN missed 19 measured shifts of the substrate's own top atoms by 0.07 eV on average, or 20% of their mean size (RPBE by 0.06 eV and PBEsol by 0.06 eV), and by 0.1 at most, and had the right sign in 15 of the 15 of 0.2 eV or more. It missed 34 binding energies by 0.20 eV on average, or 0.05% (RPBE by 0.26 eV and PBEsol by 0.27 eV), and by 0.7 at most. In a change of those from one species or surface to another it missed by 0.29 eV, or 23% of the changes' mean size. That met our own marks. It had no case like this one, with such a species on this sort of substrate, so these values' errors may be larger. On the molecules by which we chose the PAW files, r²SCAN's shifts differed on average from those of all-electron PySCF, whose whole core relaxes, by 0.10 eV for B (3%; 5 molecules; 0.12 eV in the final-state part alone), 0.08 eV for Br (3%; 4 molecules; 0.01 eV in the final-state part alone) and 0.09 eV for Cu (16%; 3 molecules; 0.10 eV in the final-state part alone). In tests on Al, Cu or Ru, a line moved by 0.02 eV on average and 0.07 at most with the holes twice as far apart, at the same coverage (6 holes, in PBEsol); by 0.01 eV on average and 0.02 at most with a finer k-mesh (6 holes, in PBEsol); by 0.04 eV on average and 0.14 at most with a cutoff of 600 eV and exact projectors (6 holes, in r²SCAN). At the top of a tall species the holes' distance moved one by 0.11 eV. No thicker slab of a metal was tested. No shift of a surface species from a free molecule was checked against measurements, and such a one also has the error of the face's vacuum level. The lines are for this coverage, and include the field of the species in the other cells. In three PBEsol tests outside metals, a quarter of the coverage moved a line by 0.14 to 0.37 eV, or 14 to 27% of the species' change to the vacuum level. A line also depends on its structure: bonds 0.02 Å shorter moved one molecule's Hf 4f by 0.22 eV.", "substrate": {"about": "Its own lines are of a hole in a supercell of 64 atoms of the bulk crystal, at the slab's calculated lattice. The scales' crystals have lattices of their own, so even a pure metal's line can differ a little from the one that sets its scale.", "binding_energy_eV": {"Cu 2p3/2": {"r²SCAN": 932.8, "RPBE": 932.81, "PBEsol": 932.81}}, "clean_face's_work_function_eV": {"r²SCAN": 4.85, "RPBE": 4.61, "PBEsol": 4.92}, "work_function_with_the_species_in_r²SCAN_eV": 4.83}, "lines": [{"line": "B 1s", "atom": "B1", "which_is": "B in BBr2, bonded to 2 Br, and to 3 Cu of the surface", "atoms_like_it_with_itself": 1, "bond_lengths_ang": {"Br": [1.98, 2.02], "surface Cu": [2.04, 2.16, 2.19]}, "height_over_the_clean_face's_outermost_heavy_atom_ang": 1.6, "binding_energy_eV": {"r²SCAN": 189.98, "RPBE": 190.32, "PBEsol": 190.39}, "shifts": [{"from": "free BBr3's B bonded to 3 Br", "eV": {"r²SCAN": -4.45, "RPBE": -4.31, "PBEsol": -4.01}, "initial-state_part_in_r²SCAN_eV": -0.94, "final-state_part_in_r²SCAN_eV": -3.51}], "in_r²SCAN": {"bader_charge_without_and_with_the_hole_e": [0.73, -0.43], "species'_gain_of_bader_electrons_with_the_hole": 1.32, "correction_for_the_hole's_images_already_included_eV": 0.0}}, {"line": "Br 3d5/2", "atom": "Br2", "which_is": "Br, bonded to 3 Cu of the surface", "atoms_like_it_with_itself": 1, "bond_lengths_ang": {"surface Cu": [2.49, 2.5, 2.54]}, "height_over_the_clean_face's_outermost_heavy_atom_ang": 2.1, "binding_energy_eV": {"r²SCAN": 68.68, "RPBE": 68.78, "PBEsol": 68.75}, "shifts": [{"from": "free BBr3's Br bonded to B", "eV": {"r²SCAN": -3.18, "RPBE": -3.23, "PBEsol": -3.03}, "initial-state_part_in_r²SCAN_eV": -0.11, "final-state_part_in_r²SCAN_eV": -3.07}], "in_r²SCAN": {"bader_charge_without_and_with_the_hole_e": [-0.45, 0.03], "species'_gain_of_bader_electrons_with_the_hole": 0.6, "correction_for_the_hole's_images_already_included_eV": -0.01}}, {"line": "Br 3d5/2", "atom": "Br3", "which_is": "Br in BBr2, bonded to B, and to Cu of the surface", "atoms_like_it_with_itself": 1, "bond_lengths_ang": {"B": [2.02], "surface Cu": [2.84]}, "height_over_the_clean_face's_outermost_heavy_atom_ang": 2.6, "binding_energy_eV": {"r²SCAN": 69.26, "RPBE": 69.32, "PBEsol": 69.29}, "shifts": [{"from": "free BBr3's Br bonded to B", "eV": {"r²SCAN": -2.61, "RPBE": -2.69, "PBEsol": -2.49}, "initial-state_part_in_r²SCAN_eV": 0.37, "final-state_part_in_r²SCAN_eV": -2.98}], "in_r²SCAN": {"bader_charge_without_and_with_the_hole_e": [-0.5, 0.0], "species'_gain_of_bader_electrons_with_the_hole": 0.7, "correction_for_the_hole's_images_already_included_eV": -0.02}}, {"line": "Br 3d5/2", "atom": "Br4", "which_is": "Br in BBr2, bonded to B", "atoms_like_it_with_itself": 1, "bond_lengths_ang": {"B": [1.98]}, "height_over_the_clean_face's_outermost_heavy_atom_ang": 2.8, "binding_energy_eV": {"r²SCAN": 69.23, "RPBE": 69.29, "PBEsol": 69.26}, "shifts": [{"from": "free BBr3's Br bonded to B", "eV": {"r²SCAN": -2.64, "RPBE": -2.72, "PBEsol": -2.52}, "initial-state_part_in_r²SCAN_eV": 0.12, "final-state_part_in_r²SCAN_eV": -2.76}], "in_r²SCAN": {"bader_charge_without_and_with_the_hole_e": [-0.55, -0.01], "species'_gain_of_bader_electrons_with_the_hole": 0.73, "correction_for_the_hole's_images_already_included_eV": -0.03}}, {"line": "Cu 2p3/2", "atom": "Cu5", "which_is": "surface Cu bonded to 9 Cu, and to Br of the species", "atoms_like_it_with_itself": 4, "bond_lengths_ang": {"Cu": "2.50 to 2.58", "species Br": [2.54]}, "height_over_the_clean_face's_outermost_heavy_atom_ang": 0.0, "binding_energy_eV": {"r²SCAN": 932.6, "RPBE": 932.61, "PBEsol": 932.61}, "shifts": [{"from": "the substrate's own line", "eV": {"r²SCAN": -0.2, "RPBE": -0.2, "PBEsol": -0.21}, "initial-state_part_in_r²SCAN_eV": -0.35, "final-state_part_in_r²SCAN_eV": 0.15}], "in_r²SCAN": {"bader_charge_without_and_with_the_hole_e": [0.11, 0.61], "range_of_the_like_atoms'_initial-state_shifts_from_this_one_eV": [-0.02, 0.07], "correction_for_the_hole's_images_already_included_eV": 0.0}}, {"line": "Cu 2p3/2", "atom": "Cu6", "which_is": "surface Cu bonded to 9 Cu, and to B of the species", "atoms_like_it_with_itself": 3, "bond_lengths_ang": {"Cu": "2.48 to 2.57", "species B": [2.16]}, "height_over_the_clean_face's_outermost_heavy_atom_ang": 0.1, "binding_energy_eV": {"r²SCAN": 932.83, "RPBE": 932.83, "PBEsol": 932.84}, "shifts": [{"from": "the substrate's own line", "eV": {"r²SCAN": 0.03, "RPBE": 0.02, "PBEsol": 0.03}, "initial-state_part_in_r²SCAN_eV": 0.07, "final-state_part_in_r²SCAN_eV": -0.04}], "in_r²SCAN": {"bader_charge_without_and_with_the_hole_e": [0.1, 0.6], "range_of_the_like_atoms'_initial-state_shifts_from_this_one_eV": [-0.06, 0.34], "correction_for_the_hole's_images_already_included_eV": 0.0}}], "agreement_of_the_functionals": {"shifts_whose_sign_they_agree_on": 5, "shifts_whose_sign_they_disagree_on": 0, "other_shifts_within_0.1_eV_of_zero_in_one_or_more": 1, "their_mean_span": "0.18 eV, or 8% of the shifts' mean size"}, "clean_face's_top_atoms'_binding_energies_in_r²SCAN_eV": ["Cu bonded to 9 Cu, 0.0 Å deep: 932.48", "Cu bonded to 12 Cu, 2.0 Å deep: 932.77"], "structure": {"about": "In Å, with z along the outward normal. The atoms with lines are numbered, and the rest of the species and the slab's nearest atoms follow.", "cell_ang": [[10.07, 0.0, 0.0], [-5.035, 8.721, 0.0], [0.0, 0.0, 19.0]], "atoms": ["B1 0.00 0.00 0.00", "Br2 -3.99 -0.77 0.47", "Br3 -0.57 1.67 0.99", "Br4 0.16 -1.52 1.25", "Cu5 -2.68 -1.56 -1.55", "Cu6 -0.16 -1.52 -1.53", "Cu 1.13 0.62 -1.58", "Cu -1.40 0.63 -1.56", "Cu -3.94 0.68 -1.55", "Cu -2.67 -2.98 -3.61", "Cu -5.22 -1.56 -1.55", "Cu -1.42 -3.73 -1.61", "Cu -3.93 -0.81 -3.61", "Cu -1.42 -0.82 -3.60", "Cu -3.94 -3.74 -1.61", "Cu -0.15 -2.97 -3.60", "Cu 1.10 -3.72 -1.60", "Cu 2.37 -1.55 -1.61", "Cu 1.11 -0.82 -3.65", "Cu -0.16 2.85 -1.57", "Cu -5.18 -2.98 -3.61", "Cu 3.60 0.66 -1.61", "Cu 2.37 -7.37 -3.60", "Cu 2.34 -5.88 -1.62", "Cu 4.89 -7.35 -3.63"]}, "run_times": ["the ground state of a slab in VASP, in PBEsol and then RPBE and then r²SCAN (68 atoms): 1,728 s on 16 vCPUs (AMD EPYC).", "a core hole of a slab in VASP, in PBEsol and then RPBE and then r²SCAN, 6 runs (68 atoms): 1,442 to 2,127 s each on 16 vCPUs (AMD EPYC, Intel Xeon)."]}